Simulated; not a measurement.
{"formula": "V5CrRu6", "space_group": "Cmmm", "property": "Bader charges", "method": {"name": "r²SCAN, with Bader's analysis of the density", "program": "our DFT code", "known_error": "In our tests on over 100 crystals, our DFT code's and VASP's mean charges of an element differed by 0.01 e in the median, and by about 0.3 e at most, in perchlorates, where our DFT code's match a calculation with all the electrons."}, "notes": ["A Bader charge is not an oxidation state: in a salt it's usually smaller, and in an alloy it also counts how the atoms share the space.", "Our own script averages the atoms' charges, and gives any maximum of the density on a bond between two like atoms of a non-metal or metalloid to those atoms.", "Electrons between the atoms, as in an electride, count as an atom's unless the density has a maximum there.", "The remaining notes are on the crystal's structure and ground state.", "r²SCAN puts the magnetic metals Cr, Fe and Co too low in energy beside many of their compounds, so one that has been made can seem unstable, most of all where that element is among its competing phases.", "r²SCAN can give a metal moments that are too large, or that the real one lacks, and can choose the wrong order."], "values": {"mean_charges_e": {"V": 1.13, "Cr": 0.76, "Ru": -1.07}, "mean_basin_volumes_Å3": {"V": 9.2, "Cr": 10.1, "Ru": 17.5}}, "structure": {"cell": {"a": 4.249, "b": 12.683, "c": 5.984}, "sites": [["V", "2a", 0, 0, 0], ["V", "4i", 0, 0.334, 0], ["V", "4j", 0, 0.3387, 0.5], ["Cr", "2d", 0, 0, 0.5], ["Ru", "4l", 0, 0.5, 0.2447], ["Ru", "8n", 0, 0.1704, 0.2495]], "relaxed_in": "r²SCAN", "starting_structure": "a calculated one from the Alexandria database"}, "ground_state": {"method": "r²SCAN", "program": "our DFT code", "energy_above_hull_meV_per_atom": 27, "magnetic_order": "ferromagnetic"}, "run_times": {"this_property": ["Our DFT code, r²SCAN single point with Bader charges (12 atoms, 540 k-points, spin-polarised): 30 s on 16 vCPUs (AMD EPYC)."]}}